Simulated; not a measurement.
{"fragment": "HCOO", "formula": "CHO2", "face": "Ir(111)", "about": "Part of a network of reactions for the thermal atomic layer deposition of Ir on itself. The slab was cut from the crystal at rev-vdW-DF2's lattice (a = 3.859 Å), and is 11.1 Å thick, with its lowest 67% of atoms held. In rev-vdW-DF2's tests of this slab with Cl, CO and an adatom, a finer k-mesh than the energies' moved an energy of adsorption by up to 0.02 eV (1.0%), a wider cell (where the site was the same) by 0.05 eV (2.3%), and more held layers by 0.06 eV (2.9%), where the percentages are of those energies' mean size.", "method": "Plane-wave PAW DFT. rev-vdW-DF2 made the structures and vibrations, from starts that learned potentials proposed, and r²SCAN+rVV10, optB88-vdW and RPBE are single points on those structures. optB88-vdW is close kin to rev-vdW-DF2, so their agreement shows little, and RPBE has no dispersion, so it binds large fragments too weakly. A star marks what is adsorbed. Each fragment is alone in its cell on a clean face, where a film that grows is crowded and rough. Energies are electronic, with no zero-point energy unless they say so. The slab is Ir96, with its lowest 64 atoms held, in a cell of 1.03 nm² by 27.5 Å, with a dipole correction. Its k-mesh is 2×2 shifted for structures and 3×3 shifted for energies, which are extrapolated from a Gaussian smearing of 0.2 eV. Each energy had a search for lower electronic states. rev-vdW-DF2's also tested for a magnet, and the other methods have spin only where it found one. Free molecules and solids were relaxed in rev-vdW-DF2 too, in cells and meshes of their own, and each method has one cutoff for them and the slab. Atoms count as bonded within 1.22 times the sum of their covalent radii plus 0.1 Å, and hollows of different stacking aren't told apart. Wavenumbers are with the slab held still, so by the reduced mass the stretch of a bond to one of its atoms is too low, by up to about half where that atom is much the lighter.", "search": "The learned potential PET-MAD relaxed 112 starts, which were made by docking it at random sites. It then tried 64 changes to the lowest. Another learned potential relaxed 144 more starts. DFT relaxed 2 of the proposed structures.", "known_errors": ["Against 9 binding energies of H, O and small molecules on Ru, Rh and Ir, derived from measurements, the mean absolute error was 0.33 eV (29% of the mean size) in rev-vdW-DF2, 0.49 (43%) in r²SCAN+rVV10, 0.33 (29%) in optB88-vdW and 0.29 (25%) in RPBE. In rev-vdW-DF2, all of them were too strong. RPBE's error is mostly that of NH₃ and two alkanes, which it binds too weakly or not at all. In rev-vdW-DF2, 7 differences between them of over 0.2 eV (0.61 on average) were 25% off, and 100% had the right sign. So rev-vdW-DF2 missed our pass mark (0.2 eV and 25%, with differences under 50% off and 85% right in sign). Trends between faces are barely tested. No measured case had a halogen, a precursor or a large ligand, or was on Mo or a compound.", "A random 75 early fragments were searched again, about three times as hard and from another seed. In rev-vdW-DF2 that found a state over 0.1 eV lower (3% of a mean formation energy) in 6 of them, by at most 0.8 eV. The larger ones among them had had about 50 to 65 starts on PET-MAD, where later ones have 112."], "formation_energy_eV": {"reaction": "2 H2O(g) + CH4(g) → HCOO* + 3.5 H2(g)", "rev-vdW-DF2": 1.11, "r²SCAN+rVV10": 1.13, "optB88-vdW": 0.99, "RPBE": 2.03, "range": "1.04 eV, 79% of their mean size (0.14 eV without RPBE)", "signs": "agree"}, "in_rev-vdW-DF2": {"bonded": "O to 1 Ir (×2)", "bonds_to_the_slab_Å": {"O1–Ir(s)": [2.1], "O4–Ir(s)": [2.1]}, "own_bonds_Å": {"O1–C2": 1.27, "C2–H3": 1.1, "C2–O4": 1.27}, "bader_charge_e": -0.48, "bader_charges_e": {"O1": -1.07, "C2": 1.57, "H3": 0.1, "O4": -1.07}, "work_function_eV": {"clean": 5.75, "with_it": 5.28}, "d_band_centre_of_the_bonded_atoms_when_clean_eV": -2.13, "largest_move_of_a_slab_atom_Å": 0.07, "wavenumbers_cm-1": "103 143 147 333 355 378 751 949 1289 1322 1492 2976", "structure_Å": "O1 0.00 0.00 2.15; C2 0.57 -0.99 2.70; H3 0.58 -0.99 3.81; O4 1.14 -1.98 2.15; Ir(s) -0.13 0.20 0.06; Ir(s) 1.24 -2.19 0.06"}, "run_times": ["a search for a fragment's poses with the learned potential PET-MAD (100 atoms): 821 s on 16 vCPUs (AMD EPYC).", "relaxations with a learned potential, and not DFT (100 atoms): 13 s on one shared H100.", "rev-vdW-DF2 relaxation of a slab, 3 runs (96 to 100 atoms): 58 to 625 s each on 16 vCPUs (AMD EPYC).", "rev-vdW-DF2 single point on a slab, with a search for lower electronic states, 3 runs (96 to 100 atoms): 30 to 720 s each on 16 vCPUs (AMD EPYC).", "r²SCAN+rVV10 single point on a slab, with a search for lower electronic states, 2 runs (96 to 100 atoms): 206 to 340 s each on 16 vCPUs (AMD EPYC).", "optB88-vdW single point on a slab, with a search for lower electronic states, 2 runs (96 to 100 atoms): 52 to 111 s each on 16 vCPUs (AMD EPYC).", "RPBE single point on a slab, with a search for lower electronic states, 2 runs (96 to 100 atoms): 39 to 94 s each on 16 vCPUs (AMD EPYC).", "rev-vdW-DF2 force constants of an adsorbate by finite differences in the DFT code (100 atoms): 875 s on 16 vCPUs (AMD EPYC)."]}